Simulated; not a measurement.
{"layers_of": "CHC", "formula": "C2H", "series": "Only the coverage changes.", "face": "CoSi₂(110)", "about": "Part of a network of reactions for the thermal atomic layer deposition of CoSi2 on itself. The slab was cut from the crystal at rev-vdW-DF2's lattice (a = 5.349 Å), and is 7.6 Å thick, with its lowest 60% of atoms held and Co and Si outermost. In rev-vdW-DF2 its surface energy is 16% above that of the lowest face that was tried, (111), at chemical potentials midway between those of the film's equilibria with its two neighbouring solids. In rev-vdW-DF2's tests of this slab with Cl, CO and an adatom, a finer k-mesh than the energies' moved an energy of adsorption by up to 0.03 eV (1.8%), a wider cell (where the site was the same) by 0.02 eV (1.3%), and more held layers by 0.03 eV (1.8%), where the percentages are of those energies' mean size.", "method": "Plane-wave PAW DFT in our DFT code. rev-vdW-DF2 made the structures and vibrations, from starts that learned potentials proposed, and r²SCAN+rVV10, optB88-vdW and RPBE are single points on those structures. optB88-vdW is close kin to rev-vdW-DF2, so their agreement shows little. RPBE has no dispersion, so it binds large fragments too weakly, to the slab and to each other. A star marks what is adsorbed. Energies are electronic, with no zero-point energy unless they say so. PET-MAD ran with D3 dispersion. The slab is Co30Si60, with its lowest 54 atoms held, in a cell of 1.21 nm² by 25 Å, with a dipole correction. Its k-mesh is 2×2 shifted for structures and 3×3 shifted for energies, which are extrapolated from a Gaussian smearing of 0.2 eV. Each energy had a search for lower electronic states. rev-vdW-DF2's also tested for a magnet, and the other methods have spin only where it found one. Each layer is the lowest that was found with every copy whole and touching the slab, and with no atom of the slab over about 1.8 Å from its site. It has to repeat with the cell, so an order that doesn't fit is missed. Copies may not come within bonding distance, of about 1.25 single bonds, except by metal, Si or B atoms, or as bare P. Nothing here tests a layer against breaking up, or against a compound of the film.", "known_errors": ["Against 9 binding energies of H, O and small molecules on Ru, Rh and Ir, derived from measurements, the mean absolute error was 0.33 eV (29% of the mean size) in rev-vdW-DF2, 0.49 (43%) in r²SCAN+rVV10, 0.33 (29%) in optB88-vdW and 0.29 (25%) in RPBE. In rev-vdW-DF2, all of them were too strong. RPBE's error is mostly that of NH₃ and two alkanes, which it binds too weakly or not at all. In rev-vdW-DF2, 7 differences between them of over 0.2 eV (0.61 on average) were 25% off, and 100% had the right sign. So rev-vdW-DF2 missed our pass mark (0.2 eV and 25%, with differences under 50% off and 85% right in sign). Trends between faces are barely tested. No measured case had a halogen, a precursor or a large ligand, or was on Mo or a compound.", "Against the 7 densest layers seen in vacuum on Ru and Rh, the mean absolute error was 0.10 of a layer (17% of the mean size) in rev-vdW-DF2, 0.14 (23%) in r²SCAN+rVV10, 0.10 (17%) in optB88-vdW and 0.08 (14%) in RPBE. Ours end where one more molecule binds by under 30 kT, partly at assumed temperatures, and Cl's and Br's were 56% and 31% too dense in rev-vdW-DF2, though slow sticking may limit the measured ones. Against 2 measured falls of binding with coverage on Ru, the mean absolute error was 0.18 eV (41% of the mean size) in rev-vdW-DF2, 0.15 (34%) in r²SCAN+rVV10, 0.18 (40%) in optB88-vdW and 0.07 (16%) in RPBE. So rev-vdW-DF2 met our pass mark (20% in the layers, and 0.2 eV and 50% in the falls). No measured case was of a large ligand, or on Mo or a compound.", "For 42 random fragments and faces, a search twice as long from another seed differed by 0.010 eV a copy on average over 216 counts (4% of their mean change with coverage), and 0.24 at worst, where no atom of the slab had moved by over 0.8 Å. Where one had, it was 0.037 eV a copy on average over 69 counts (11% of their mean change with coverage), and 0.23 at worst.", "In 54 random cases with no spin in the narrower cells, VASP's r²SCAN+rVV10 gave the changes in a copy's mean energy with coverage within 0.011 eV of this program's on average (2.4% of their mean size), and 0.05 eV at worst."], "search": "At each count the learned potential PET-MAD began 64 to 112 relaxations, of ordered and random arrangements and of changes to the lowest. Another learned potential also ranked the lowest, with short anneals. DFT relaxed up to 4 of each count, and a lower one may exist.", "reaction": "2 CH4(g) → CHC* + 3.5 H2(g)", "how_to_read": "A further copy's energy is the mean for those added since the row before. Structures have z from the clean slab's highest atom. Distances between copies leave out H. Only the last listed copy vibrates, with everything else still, and it needn't be a typical one.", "clean_face_in_rev-vdW-DF2": {"sides_Å": [[11.35, 0.0], [-3.78, 10.7]], "repeats_of_its_smallest_cell": 6, "work_function_eV": 5.09, "highest_atoms_Å": "Co 0.63 6.24 -1.92; Co 5.67 8.02 -1.92; Co 1.89 2.67 -1.93; Co 6.94 4.46 -1.93; Co -0.63 9.81 -1.93; Co 8.20 0.89 -1.92; Si 1.27 8.47 -1.87; Si 6.31 10.26 -1.87; Si 2.53 4.91 -1.87; Si 7.57 6.69 -1.87; Si 3.79 1.34 -1.87; Si 8.84 3.12 -1.87; Si -1.27 7.58 -1.87; Si 3.77 9.36 -1.87; Si -0.01 4.01 -1.87; Si 5.03 5.79 -1.87; Si 1.25 0.44 -1.87; Si 6.29 2.23 -1.87; Co -2.52 7.13 0.00; Co 2.52 8.92 0.00; Co -1.26 3.57 0.00; Co 3.78 5.35 0.00; Co 0.00 0.00 0.00; Co 5.04 1.78 0.00; Si -0.63 5.80 -0.04; Si 4.41 7.58 -0.04; Si 0.64 2.23 -0.03; Si 5.68 4.01 -0.04; Si -1.88 9.37 -0.03; Si 6.94 0.45 -0.04; Si 1.89 6.68 -0.04; Si 6.93 8.47 -0.04; Si 3.15 3.12 -0.03; Si 8.19 4.90 -0.03; Si 0.62 10.25 -0.03; Si 9.45 1.33 -0.04"}, "layers": [{"copies": 1, "per_nm²": 0.8, "each_further_copy_eV": {"rev-vdW-DF2": 3.12, "r²SCAN+rVV10": 3.26, "optB88-vdW": 3.13, "RPBE": 3.74, "range": "0.62 eV, 19% of their mean size (0.14 eV without RPBE)", "signs": "agree"}, "in_rev-vdW-DF2": {"copies_by_their_bonds": {"C to 1 Co and 1 Si (×2)": 1}, "bonds_to_the_slab_Å": {"C–Co": "1.91 to 2.14", "C–Si": "1.80 to 1.95"}, "mean_bader_charge_e": -1.5, "work_function_eV": 4.89, "largest_move_of_a_slab_atom_Å": 0.15, "the_last_copy's_wavenumbers_cm-1": "191 324 402 468 539 702 999 1458 3029", "structure_Å": "C 3.50 1.83 1.12; C 3.98 0.64 1.50; H 4.15 0.31 2.53"}}, {"copies": 4, "per_nm²": 3.3, "each_further_copy_eV": {"rev-vdW-DF2": 3.21, "r²SCAN+rVV10": 3.33, "optB88-vdW": 3.25, "RPBE": 3.87, "range": "0.66 eV, 19% of their mean size (0.12 eV without RPBE)", "signs": "agree"}, "mean_of_all_copies_eV": {"rev-vdW-DF2": 3.19, "r²SCAN+rVV10": 3.32, "optB88-vdW": 3.22, "RPBE": 3.83}, "in_rev-vdW-DF2": {"copies_by_their_bonds": {"C to 1 Co and 1 Si (×2)": 4}, "bonds_to_the_slab_Å": {"C–Co": "1.92 to 2.10", "C–Si": "1.80 to 1.95"}, "to_the_nearest_other_copy_Å": "3.58", "mean_bader_charge_e": -1.52, "work_function_eV": 4.35, "largest_move_of_a_slab_atom_Å": 0.1, "the_last_copy's_wavenumbers_cm-1": "214 320 398 487 538 710 999 1444 3011", "structure_Å": "C 5.34 5.27 1.12; C 4.83 6.46 1.47; H 4.65 6.81 2.49; C 1.56 -0.08 1.12; C 1.05 1.11 1.47; H 0.86 1.46 2.49; C 8.53 3.65 1.12; C 9.04 2.45 1.47; H 9.22 2.11 2.49; C 0.97 9.00 1.12; C 1.47 7.80 1.47; H 1.66 7.46 2.49"}}, {"copies": 6, "per_nm²": 4.9, "each_further_copy_eV": {"rev-vdW-DF2": 3.51, "r²SCAN+rVV10": 3.68, "optB88-vdW": 3.47, "RPBE": 4.15, "range": "0.68 eV, 18% of their mean size (0.21 eV without RPBE)", "signs": "agree"}, "mean_of_all_copies_eV": {"rev-vdW-DF2": 3.29, "r²SCAN+rVV10": 3.44, "optB88-vdW": 3.3, "RPBE": 3.94}, "in_rev-vdW-DF2": {"copies_by_their_bonds": {"C to 1 Co and 1 Si (×2)": 4, "C to 1 Co; C to 1 Co and 1 Si": 2}, "bonds_to_the_slab_Å": {"C–Co": "1.91 to 2.21", "C–Si": "1.80 to 1.97"}, "to_the_nearest_other_copy_Å": "2.96 to 3.37", "mean_bader_charge_e": -1.32, "work_function_eV": 4.16, "largest_move_of_a_slab_atom_Å": 0.15, "the_last_copy_is_bonded": "C to 1 Co and 1 Si (×2)", "the_last_copy's_wavenumbers_cm-1": "211 327 413 489 553 727 1013 1435 2998", "structure_Å": "C 6.61 1.35 1.39; C 5.85 2.23 1.91; H 5.62 2.85 2.77; C 1.38 7.93 1.17; C 1.05 9.19 1.51; H 1.09 9.64 2.51; C 0.27 3.56 1.11; C -0.25 4.74 1.46; H -0.52 5.08 2.47; C 6.05 10.81 1.08; C 6.44 9.58 1.46; H 6.54 9.24 2.50; C 8.09 5.83 1.47; C 8.38 6.92 2.05; H 8.42 7.50 2.96; C 5.19 5.32 1.15; C 4.69 6.52 1.48; H 4.42 6.85 2.49"}}, {"copies": 8, "per_nm²": 6.6, "each_further_copy_eV": {"rev-vdW-DF2": 3.78, "r²SCAN+rVV10": 4.04, "optB88-vdW": 3.75, "RPBE": 4.48, "range": "0.73 eV, 18% of their mean size (0.29 eV without RPBE)", "signs": "agree"}, "mean_of_all_copies_eV": {"rev-vdW-DF2": 3.42, "r²SCAN+rVV10": 3.59, "optB88-vdW": 3.41, "RPBE": 4.08}, "in_rev-vdW-DF2": {"copies_by_their_bonds": {"C to 1 Co; C to 1 Co and 1 Si": 4, "C to 1 Co and 1 Si (×2)": 4}, "bonds_to_the_slab_Å": {"C–Co": "1.97 to 2.18", "C–Si": "1.80 to 1.95"}, "to_the_nearest_other_copy_Å": "3.11 to 3.15", "mean_bader_charge_e": -1.23, "work_function_eV": 3.99, "largest_move_of_a_slab_atom_Å": 0.15, "the_last_copy_is_bonded": "C to 1 Co; C to 1 Co and 1 Si", "the_last_copy's_wavenumbers_cm-1": "107 254 276 389 496 634 789 1742 3216", "structure_Å": "C 6.05 11.20 1.40; C 6.87 10.39 1.95; H 7.13 9.81 2.82; C 7.14 7.14 1.11; C 7.62 5.94 1.46; H 7.74 5.56 2.49; C 6.73 1.78 1.11; C 6.25 2.98 1.46; H 6.13 3.35 2.49; C 3.36 1.79 1.11; C 3.83 0.59 1.46; H 3.95 0.21 2.49; C 4.03 8.42 1.40; C 3.22 9.23 1.95; H 2.97 9.82 2.82; C 2.27 5.85 1.40; C 3.08 5.04 1.95; H 3.34 4.45 2.82; C -0.83 7.13 1.11; C -1.32 8.32 1.46; H -1.44 8.70 2.49; C 0.25 3.07 1.40; C -0.56 3.88 1.95; H -0.82 4.46 2.82"}}, {"copies": 9, "per_nm²": 7.4, "each_further_copy_eV": {"rev-vdW-DF2": 4.71, "r²SCAN+rVV10": 5.15, "optB88-vdW": 4.73, "RPBE": 5.59, "range": "0.88 eV, 17% of their mean size (0.44 eV without RPBE)", "signs": "agree"}, "mean_of_all_copies_eV": {"rev-vdW-DF2": 3.56, "r²SCAN+rVV10": 3.76, "optB88-vdW": 3.56, "RPBE": 4.24}, "in_rev-vdW-DF2": {"copies_by_their_bonds": {"C to 1 Co and 1 Si (×2)": 7, "C to 1 Co; C to 1 Co and 1 Si": 1, "C to 1 Co": 1}, "bonds_to_the_slab_Å": {"C–Co": "1.87 to 2.20", "C–Si": "1.78 to 2.00"}, "to_the_nearest_other_copy_Å": "2.66 to 3.25", "mean_bader_charge_e": -1.28, "work_function_eV": 4.14, "largest_move_of_a_slab_atom_Å": 0.25, "the_last_copy_is_bonded": "C to 1 Co and 1 Si (×2)", "the_last_copy's_wavenumbers_cm-1": "184 305 378 451 536 659 955 1582 3032", "structure_Å": "C 1.84 0.03 1.01; C 1.29 1.20 1.37; H 1.13 1.55 2.41; C 0.61 9.08 1.06; C 1.05 7.91 1.47; H 1.12 7.51 2.48; C -1.17 6.43 1.49; C -2.12 7.08 2.03; H -2.55 7.50 2.92; C 8.46 3.77 1.07; C 8.79 2.58 1.53; H 8.81 2.23 2.57; C 6.15 10.65 1.26; C 6.71 9.47 1.52; H 7.08 9.14 2.50; C 3.93 8.94 1.25; C 3.37 10.11 1.51; H 3.03 10.54 2.47; C 5.00 1.85 1.85; C 4.97 1.87 3.08; H 4.95 1.90 4.15; C 2.13 5.25 1.19; C 2.65 4.07 1.46; H 2.85 3.60 2.43; C 5.56 5.19 1.11; C 5.19 6.38 1.52; H 5.23 6.82 2.52"}}, {"copies": 10, "per_nm²": 8.2, "each_further_copy_eV": {"rev-vdW-DF2": 4.62, "r²SCAN+rVV10": 4.93, "optB88-vdW": 4.55, "RPBE": 5.36, "range": "0.81 eV, 17% of their mean size (0.38 eV without RPBE)", "signs": "agree"}, "mean_of_all_copies_eV": {"rev-vdW-DF2": 3.67, "r²SCAN+rVV10": 3.88, "optB88-vdW": 3.66, "RPBE": 4.36}, "in_rev-vdW-DF2": {"copies_by_their_bonds": {"C to 1 Co and 1 Si (×2)": 7, "C to 1 Co": 2, "C to 1 Co; C to 1 Co and 1 Si": 1}, "bonds_to_the_slab_Å": {"C–Co": "1.87 to 2.22", "C–Si": "1.78 to 2.08"}, "to_the_nearest_other_copy_Å": "2.66 to 3.24", "mean_bader_charge_e": -1.17, "work_function_eV": 4.14, "largest_move_of_a_slab_atom_Å": 0.21, "the_last_copy_is_bonded": "C to 1 Co", "the_last_copy's_wavenumbers_cm-1": "127 147 294 327 420 547 564 1939 3351", "structure_Å": "C 1.85 -0.03 0.99; C 1.44 1.17 1.39; H 1.41 1.55 2.41; C 0.63 9.09 1.07; C 1.06 7.92 1.49; H 1.13 7.50 2.49; C -1.20 6.53 1.50; C -2.19 7.14 2.02; H -2.64 7.57 2.90; C 8.26 3.79 1.12; C 8.62 2.60 1.48; H 8.61 2.08 2.43; C 6.11 10.70 1.19; C 6.68 9.54 1.50; H 6.98 9.21 2.51; C 3.93 8.95 1.25; C 3.37 10.13 1.49; H 3.01 10.55 2.44; C 5.01 1.83 1.83; C 4.99 1.85 3.06; H 4.98 1.87 4.13; C 2.21 5.30 1.19; C 2.75 4.12 1.45; H 2.99 3.67 2.42; C 5.59 5.20 1.08; C 5.24 6.40 1.49; H 5.28 6.82 2.50; C -0.25 3.66 1.77; C 0.07 3.72 2.96; H 0.38 3.81 3.98"}}, {"copies": 12, "per_nm²": 9.9, "mean_of_all_copies_eV": {"rev-vdW-DF2": 3.74, "r²SCAN+rVV10": 4.0, "optB88-vdW": 3.71, "RPBE": 4.42}, "in_rev-vdW-DF2": {"copies_by_their_bonds": {"C to 1 Si": 4, "C to 1 Co; C to 1 Co and 1 Si": 3, "C to 1 Co and 1 Si (×2)": 2, "C to 1 Co and 1 Si; C to 1 Co and 3 Si": 1, "C to 1 Co and 1 Si; C to 2 Si": 1, "C to 1 Co and 2 Si; C to 2 Co and 2 Si": 1}, "bonds_to_the_slab_Å": {"C–Co": "1.82 to 2.23", "C–Si": "1.80 to 2.27"}, "to_the_nearest_other_copy_Å": "2.39 to 3.13", "mean_bader_charge_e": -1.21, "work_function_eV": 3.59, "largest_move_of_a_slab_atom_Å": 1.57, "the_last_copy_is_bonded": "C to 1 Si", "the_last_copy's_wavenumbers_cm-1": "96 103 274 298 416 565 639 1980 3350", "structure_Å": "C 7.32 10.22 -0.24; C 6.72 11.00 0.82; H 7.03 10.90 1.86; C 5.42 4.95 1.49; C 4.69 5.72 2.20; H 4.51 6.26 3.12; C 6.36 1.31 1.46; C 5.58 2.03 2.12; H 5.20 2.58 2.97; C 2.12 4.21 1.30; C 2.39 5.49 1.62; H 2.00 6.05 2.47; C 7.77 6.14 1.06; C 7.36 7.35 1.44; H 7.33 7.75 2.47; C -0.54 6.20 1.84; C -0.63 6.39 3.05; H -0.69 6.59 4.10; C -2.01 9.63 1.70; C -2.09 9.71 2.92; H -2.15 9.80 3.98; C 8.79 2.52 1.50; C 9.13 3.62 2.01; H 9.15 4.35 2.81; C 1.91 1.79 0.27; C 3.13 1.28 0.85; H 3.10 1.19 1.94; C 0.50 2.45 3.08; C 0.36 2.17 4.25; H 0.23 1.92 5.29; C 1.26 8.06 1.02; C 0.87 9.27 1.40; H 0.80 9.65 2.44; C 4.47 8.79 1.60; C 4.54 9.34 2.69; H 4.57 9.90 3.61"}}, {"copies": 16, "per_nm²": 13.2, "mean_of_all_copies_eV": {"rev-vdW-DF2": 4.0, "r²SCAN+rVV10": 4.33, "optB88-vdW": 3.93, "RPBE": 4.68}, "in_rev-vdW-DF2": {"copies_by_their_bonds": {"C to 1 Si": 7, "C to 1 Co and 1 Si": 2, "C to 1 Co and 1 Si; C to 2 Co and 2 Si": 2, "C to 1 Co and 2 Si; C to 2 Co and 2 Si": 1, "C to 1 Co and 2 Si": 1, "C to 1 Co and 2 Si; C to 2 Co and 3 Si": 1, "C to 2 Co and 2 Si; C to 2 Si": 1, "C to 1 Co and 1 Si; C to 1 Co and 2 Si": 1}, "bonds_to_the_slab_Å": {"C–Co": "1.92 to 2.26", "C–Si": "1.81 to 2.42"}, "to_the_nearest_other_copy_Å": "2.57 to 3.05", "mean_bader_charge_e": -1.33, "work_function_eV": 3.03, "largest_move_of_a_slab_atom_Å": 1.56, "the_last_copy_is_bonded": "C to 1 Co and 1 Si; C to 1 Co and 2 Si", "the_last_copy's_wavenumbers_cm-1": "393 402 508 668 702 893 1194 1260 3000", "structure_Å": "C 1.61 5.39 1.77; C 1.63 4.99 2.93; H 1.58 4.63 3.93; C 9.38 1.56 1.82; C 9.46 1.26 3.01; H 9.57 1.01 4.05; C -1.25 9.10 2.92; C -0.76 9.25 4.03; H -0.31 9.34 4.99; C 6.69 4.23 3.17; C 7.02 4.37 4.33; H 7.33 4.51 5.35; C 1.27 1.89 1.96; C 1.42 1.76 3.16; H 1.53 1.60 4.22; C 4.31 7.04 2.44; C 4.43 7.09 3.66; H 4.51 7.13 4.72; C 2.53 -0.49 0.16; C 3.43 0.46 0.80; H 3.36 0.57 1.89; C 6.53 5.31 0.30; C 7.05 6.63 0.82; H 7.09 6.67 1.92; C 7.56 9.69 1.76; C 7.14 9.35 2.87; H 6.81 9.00 3.83; C 4.19 3.75 1.50; C 4.07 3.26 2.65; H 4.04 2.75 3.59; C -0.26 6.88 0.08; C 0.64 7.96 0.74; H 0.64 7.98 1.84; C 6.85 1.34 -0.12; C 7.09 2.35 0.95; H 7.20 1.88 1.94; C -1.27 5.91 3.08; C -1.45 5.99 4.27; H -1.60 6.11 5.33; C 2.43 10.58 2.53; C 2.16 10.69 3.72; H 1.94 10.80 4.76; C 4.51 8.45 -0.20; C 4.69 9.61 0.80; H 4.96 9.27 1.81; C -0.38 3.22 -0.16; C -0.81 3.87 1.03; H -0.51 3.42 1.98"}}], "denser_layers": "With 17 copies PET-MAD's relaxations left no such layer: two copies came within bonding distance (32 starts). DFT didn't try that count. So the last row is where the search ended, and a real layer may saturate before or after it.", "unevenness": "In rev-vdW-DF2 these counts lie above patches of a thinner and a denser layer: 9 (0.32 eV a cell), 10 (0.53 eV a cell). Either the copies gather into islands, or the denser layer rebuilds the face, or the cell or the search missed a lower arrangement.", "lower_structures": ["In rev-vdW-DF2, with 12 in the cell, a start in which two copies came within bonding distance ended 0.85 eV a cell lower, so that layer is at best metastable."], "whether_the_methods_agree_on_further_copies": {"margin_eV": 0.05, "on_each_member's_sign": {"agree": 6, "disagree": 0}, "on_each_pair's_order": {"agree": 15, "disagree": 0}}, "doubts": ["Some of these results are doubtful; see the notes after them."], "notes_on_the_results": {"doubts": ["With 12, 16 in the cell, atoms of the slab move by up to 1.6 Å, which the listed structures don't show. So those energies include a lifting of atoms or a rebuilding of the face, which wasn't searched for itself. They can lie several eV a cell above the lowest, so no further copy's energy is listed between such a row and the next."]}, "run_times": ["a search for a fragment's layers with the learned potential PET-MAD (144 atoms): 5,246 s on 16 vCPUs (Intel Xeon).", "anneals by molecular dynamics, and relaxations with a learned potential, and not DFT, 8 runs (93 to 138 atoms): 91 to 152 s each on one shared H100.", "relaxations with a learned potential, and not DFT, 8 runs (93 to 138 atoms): 1 to 5 s each on one shared H100.", "rev-vdW-DF2 relaxation of a slab in our DFT code, 32 runs (90 to 138 atoms): 25 to 708 s each on 16 vCPUs (AMD EPYC, Intel Xeon).", "rev-vdW-DF2 single point on a slab in our DFT code, with a search for lower electronic states, 10 runs (90 to 138 atoms): 59 to 1,496 s each on 16 vCPUs (AMD EPYC, Intel Xeon).", "r²SCAN+rVV10 single point on a slab in our DFT code, with a search for lower electronic states, 9 runs (90 to 138 atoms): 132 to 329 s each on 16 vCPUs (AMD EPYC, Intel Xeon).", "optB88-vdW single point on a slab in our DFT code, with a search for lower electronic states, 9 runs (90 to 138 atoms): 54 to 222 s each on 16 vCPUs (AMD EPYC, Intel Xeon).", "RPBE single point on a slab in our DFT code, with a search for lower electronic states, 9 runs (90 to 138 atoms): 38 to 96 s each on 16 vCPUs (AMD EPYC, Intel Xeon).", "rev-vdW-DF2 force constants of an adsorbate by finite differences in our DFT code, 8 runs (93 to 138 atoms): 290 to 1,368 s each on 16 vCPUs (AMD EPYC, Intel Xeon)."]}